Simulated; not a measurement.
{"what": "The passage of one Zn atom through graphene with no defect.", "series": ["Metals through graphene with no defect (the metal changes)", "Zn through openings in graphene (the opening changes)", "Zn through sheets with no defect (the sheet changes)"], "method": "Plane-wave PAW DFT in our DFT code, with a smooth cutoff about 390 eV, Gaussian smearing of 0.05 eV, a dipole correction and a search for lower electronic states at each minimum and top. Structures, and every value that names no other method, are from r²SCAN+rVV10 on a shifted 2×2 k-mesh, at its own lattice constant. The values of HSE06+rVV10, rev-vdW-DF2, RPBE are single points at those structures, and not their own minima or saddles. HSE06's rVV10 has our DFT code's own fitted damping. RPBE has no dispersion. Each value under energies includes the change that r²SCAN+rVV10 gave on a shifted 4×4 k-mesh. The periodic cell is neutral, with one guest, and the sheet free-standing, with no substrate, metal film or field. Energies are static, with no zero-point or thermal terms, and with collinear spin and no spin–orbit coupling.", "search": "The learned potential PET-MAD-S 1.6 proposed the structures: it dropped the atom on up to ten spots of each face (or of one, where they're alike) and put it at 16 random places in the sheet, all within 2.3 Å of the cell's middle, and relaxed 8 ways through, of which 2 had their minima relaxed in DFT. The minima and tops given here were then relaxed in r²SCAN+rVV10, with every atom free and the cell fixed, the tops by a climbing elastic band. The atom was also dropped on any of the usual sites that those lacked in r²SCAN+rVV10 itself. The path is the lowest over all those hops, which may be joined through copies by symmetry. Hops that looked far lower than the highest weren't climbed. No path was tried on which the atom stays behind in place of one of the sheet's, so a lower route may exist.", "lab_check": "The barriers are unchecked, as we found no measured one for a metal's passage through a known opening. Against related measurements, mostly on supported sheets or bulk crystals, r²SCAN+rVV10 missed two of our marks. Taking a top under the free atom's energy plus 0.3 eV as passable, it gave 4 of 5 reported outcomes (3 of them inferred with DFT's help), but not the only one that was blocked, Au at bilayer silica. For K on graphene it gave a binding 46% (0.46 eV) stronger, and a height just over 7% lower, than those on graphite, against marks of 25% and 7%. It met our marks on 6 bond lengths in graphene's holes (1.2% off on average; 4 are EXAFS fits of N-doped carbon powders) and on adatoms' sites and magnetism (5 of 6 right, but not Co's site).", "known_errors": "The search can miss a lower path or minimum. A second one, with other random starts and twice the effort, moved 5 of 58 random cases' barriers by over 0.1 eV: one down by 0.4 eV (53%), and four up by 8 to 14%. Another learned potential led DFT to a barrier over 0.1 eV lower in 2 of 27 (by 4 to 5%), and to such a deeper minimum in 1 of 28 (by 7% of its binding). Cells about twice as large moved 10 barriers by 0.05 eV on average (1.5% of their mean, but 45% of the smallest), and their binding energies by up to 7%, though the cases that depend most on the k-mesh weren't among them. In 4 cases VASP, on the same structures, differed by up to 0.02 eV in the barrier (at most 8%) and up to 0.13 eV in the binding energy (29% of that one).", "definitions": "A minimum counts if the guest has pulled none of the sheet's atoms from its place, or else only where no other was found. A landing is the lowest such one that an atom dropped from that side relaxed into, which can lie within the sheet, or at which the proposed paths stopped at over 0.5 Å from the middle on that side, if the way from there has the same top. A barrier is the path's top over that landing, so it leaves out the energy to get away again afterwards. The binding energy is the free atom's and the empty sheet's, less that of the deepest minimum that counts, which needn't lie on the path. A height is over the sheet's middle plane, as that lies about the atom. The solid metal is hcp Zn.", "empty_sheet": {"cell": "C72", "unstrained_lattice_constant_A": 2.455, "faces_are_alike": true, "widest_straight_channel_radius_to_the_nuclei_A": 1.42, "buckling_A": 0.02, "cell_moment_muB": {"r²SCAN+rVV10": 0.0, "HSE06+rVV10": 0.0, "rev-vdW-DF2": 0.0, "RPBE": 0.0}, "work_function_of_the_upper_face_eV": 4.26}, "free_atom_moment_muB": {"r²SCAN+rVV10": 0.0, "HSE06+rVV10": 0.0, "rev-vdW-DF2": 0.0, "RPBE": 0.0}, "energies": {"barrier_from_above_eV": {"r²SCAN+rVV10": 10.41, "HSE06+rVV10": 11.11, "rev-vdW-DF2": 10.36, "RPBE": 10.25}, "binding_energy_eV": {"r²SCAN+rVV10": 0.15, "HSE06+rVV10": 0.15, "rev-vdW-DF2": 0.13, "RPBE": -0.1}, "top_over_the_free_atom_eV": {"r²SCAN+rVV10": 10.27, "HSE06+rVV10": 10.95, "rev-vdW-DF2": 10.23, "RPBE": 10.35}, "deepest_minimum_over_the_solid_metal_eV": {"r²SCAN+rVV10": 1.54}, "top_over_the_solid_metal_eV": {"r²SCAN+rVV10": 11.95}}, "agreement": {"barrier_from_above": "The 4 functionals span 0.86 eV (8% of r²SCAN+rVV10's value), and agree on the sign.", "binding_energy": "The 4 functionals span 0.25 eV (167% of r²SCAN+rVV10's value), and differ in sign.", "top_over_the_free_atom": "The 4 functionals span 0.72 eV (7% of r²SCAN+rVV10's value), and agree on the sign."}, "rates": {"about": "log₁₀ of the passages a second of an atom at the upper landing, by Arrhenius's law with an assumed, and not calculated, attempt frequency of 10¹³ per second. It leaves out getting away on the far side, and the atom's leaving by easier ways.", "at_100_C": {"r²SCAN+rVV10": -127.6, "HSE06+rVV10": -137.1, "rev-vdW-DF2": -126.9, "RPBE": -125.4, "spread_in_decades": 11.6}, "at_400_C": {"r²SCAN+rVV10": -64.9, "HSE06+rVV10": -70.2, "rev-vdW-DF2": -64.6, "RPBE": -63.7, "spread_in_decades": 6.4}}, "landing_from_above": {"height_A": 3.27, "nearest_neighbours_A": {"C": [3.54, 3.56, 3.56, 3.58, 3.59, 3.6]}, "guest_hirshfeld_moment_muB": 0.0, "guest_bader_charge_e": 0.02, "largest_move_of_a_sheet_atom_A": 0.04, "cell_moment_muB": {"r²SCAN+rVV10": 0.0, "HSE06+rVV10": 0.0, "rev-vdW-DF2": 0.0, "RPBE": 0.0}, "work_function_of_the_upper_face_eV": 4.34}, "top_of_the_path": {"height_A": -1.42, "nearest_neighbours_A": {"C": [1.93, 1.93, 1.96, 1.96]}, "guest_hirshfeld_moment_muB": 0.0, "guest_bader_charge_e": 0.94, "sheet_bonds_opened": ["C–C from 1.42 to 2.56 Å", "C–C from 1.42 to 2.56 Å"], "largest_move_of_a_sheet_atom_A": 1.73, "cell_moment_muB": {"r²SCAN+rVV10": 0.0, "HSE06+rVV10": 0.0, "rev-vdW-DF2": 0.0, "RPBE": 0.0}, "work_function_of_the_upper_face_eV": 4.31, "energy_of_bending_the_sheet_alone_eV": 12.59}, "path": {"about": "From above to below, in r²SCAN+rVV10, without the finer mesh. Energies count from the landing from above, and the images' include the smearing's entropy.", "steps": [{"minimum_eV": 0.0, "height_A": 3.27, "nearest_neighbours_A": {"C": [3.54, 3.56, 3.56, 3.58, 3.59, 3.6]}}, {"hop": "climbed", "top_eV": 10.42, "images_height_A": [3.27, 3.09, 2.3, 1.39, 0.35, -0.72, -1.42, -2.81, -3.27], "images_eV": [0.0, 0.11, 1.36, 8.75, 9.83, 10.09, 10.42, 1.03, 0.0], "images_cell_moment_muB": [0, 0, 0, 0, 0, 0, 0, 0, 0]}, {"minimum_eV": 0.0, "height_A": -3.27, "nearest_neighbours_A": {"C": [3.54, 3.56, 3.56, 3.58, 3.59, 3.6]}}], "higher_paths_tops_eV": [11.3]}, "structures": {"about": "Cartesian positions in Å, from r²SCAN+rVV10, of the guest and of 24 of the sheet's atoms about its way.", "cell": [[14.728, 0.0, 0.0], [-7.364, 12.755, 0.0], [0.0, 0.0, 14.0]], "empty": ["C 0.00 1.42 0.00", "C 1.23 0.71 0.01", "C -1.23 3.54 0.00", "C 0.00 2.83 0.00", "C 2.45 -2.83 0.00", "C 1.23 -0.71 0.01", "C 2.45 -1.42 0.01", "C 2.45 1.42 0.01", "C 3.68 0.71 0.01", "C 1.23 3.54 0.00", "C 2.45 2.83 0.01", "C 3.68 -0.71 0.01", "C -3.68 0.71 0.00", "C -2.45 -2.83 0.00", "C -1.23 -3.54 0.00", "C -3.68 -0.71 0.00", "C -2.45 -1.42 0.00", "C -2.45 1.42 0.00", "C -1.23 0.71 0.00", "C -2.45 2.83 -0.01", "C 0.00 -2.83 0.01", "C 1.23 -3.54 0.00", "C -1.23 -0.71 0.00", "C 0.00 -1.42 0.01"], "landing_from_above": ["Zn -0.06 0.03 3.25", "C 0.00 1.42 -0.02", "C 1.23 0.71 -0.02", "C -1.23 3.54 0.00", "C 0.00 2.83 -0.01", "C 2.45 -2.83 -0.01", "C 1.23 -0.71 -0.02", "C 2.46 -1.42 -0.01", "C 2.45 1.42 -0.01", "C 3.68 0.71 0.01", "C 1.23 3.54 -0.01", "C 2.45 2.83 0.00", "C 3.68 -0.71 0.01", "C -3.68 0.71 0.00", "C -2.45 -2.83 -0.02", "C -1.23 -3.54 -0.02", "C -3.68 -0.71 0.00", "C -2.45 -1.42 -0.02", "C -2.46 1.42 -0.01", "C -1.23 0.71 -0.02", "C -2.45 2.83 0.00", "C 0.00 -2.83 -0.03", "C 1.23 -3.54 -0.02", "C -1.23 -0.71 -0.03", "C 0.00 -1.42 -0.03"], "top_of_the_path": ["Zn -0.27 0.00 -2.12", "C 0.36 1.46 -0.97", "C 1.44 0.73 -0.41", "C -1.21 3.50 -0.50", "C 0.10 2.80 -0.58", "C 2.50 -2.84 0.09", "C 1.43 -0.73 -0.41", "C 2.54 -1.43 0.12", "C 2.54 1.43 0.12", "C 3.73 0.71 0.40", "C 1.27 3.52 -0.14", "C 2.50 2.84 0.09", "C 3.73 -0.71 0.40", "C -3.82 0.72 -0.22", "C -2.50 -2.85 -0.46", "C -1.21 -3.50 -0.50", "C -3.82 -0.72 -0.22", "C -2.73 -1.48 -0.75", "C -2.73 1.47 -0.75", "C -1.99 0.65 -1.54", "C -2.50 2.85 -0.46", "C 0.10 -2.80 -0.58", "C 1.27 -3.52 -0.14", "C -1.99 -0.65 -1.54", "C 0.36 -1.46 -0.97"]}, "run_times": ["relaxation with r²SCAN+rVV10 in our DFT code (2 atoms): 4 s on 8 vCPUs (AMD EPYC).", "starting structures, relaxed by the learned potential PET-MAD-S 1.6 (72 atoms): 62 s on 4 vCPUs (AMD EPYC).", "r²SCAN+rVV10 relaxations in our DFT code, with searches for lower electronic states, 7 runs (72 to 73 atoms): 69 to 404 s each on 16 vCPUs (AMD EPYC, Intel Xeon).", "a search for resting places and paths, by the learned potential PET-MAD-S 1.6 (73 atoms): 695 s on 8 vCPUs (AMD EPYC).", "r²SCAN+rVV10 climbing elastic band in our DFT code, with a search for lower electronic states at its top, 2 runs (73 atoms): 358 to 469 s each on 16 vCPUs (AMD EPYC).", "single points in our DFT code, with searches for lower electronic states, by r²SCAN+rVV10, rev-vdW-DF2, RPBE, 4 runs (1 to 73 atoms): 28 to 1,238 s each on 16 vCPUs (AMD EPYC, Intel Xeon).", "HSE06+rVV10 single point in our DFT code, started from r²SCAN+rVV10's, with searches for lower electronic states, 3 runs (1 to 73 atoms): 15 to 34 s each on one H200.", "single points in our DFT code, with searches for lower electronic states, by r²SCAN+rVV10 (72 atoms): 164 s on 16 vCPUs (AMD EPYC).", "HSE06+rVV10 single point in our DFT code, started from r²SCAN+rVV10's, with searches for lower electronic states (72 atoms): 30 s on one H100.", "r²SCAN+rVV10 relaxation of the solid metal in our DFT code (2 atoms): 16 s on 8 vCPUs (AMD EPYC)."]}